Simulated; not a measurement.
{"formula": "AgHg2I", "space_group": "R3m", "property": "electric field gradients and quadrupole couplings", "method": {"name": "r²SCAN+rVV10", "program": "dft", "known_error": "These runs use's own PAW data, which differ from the ground state's."}, "notes": ["The gradients are for atoms at rest. Vzz is the tensor's principal value of largest size. A coupling is the size of eQVzz/h, for the isotope's tabulated quadrupole moment Q (Stone, IAEA, INDC(NDS)-0833, 2021). A site's number counts its element's sites in the structure's order.", "Spin–orbit coupling is left out, which can move the gradients at and beside Hg and I. In our tests it moved some heavy elements' by next to nothing, and Bi's in Bi₂Se₃ by over half.", "The remaining notes are on the crystal's structure and ground state.", "The ground state's two gaps alone don't show whether spin–orbit coupling has inverted the bands.", "r²SCAN+rVV10 puts Cu's and Ag's filled d levels too high, so such a compound's gap is typically 0.6 to 1.1 eV too narrow, and can close.", "With spin–orbit coupling a gap in r²SCAN+rVV10 is usually too narrow, unless the bands are inverted, so it needn't be nearer the real one than the gap without."], "caution": "The crystal's structure or ground state is in some doubt; see the notes after the results.", "values": {"sites": {"Ag": {"Vzz_1e21_V_per_m2": 4.3, "asymmetry": 0.0}, "Hg1": {"Vzz_1e21_V_per_m2": 4.47, "asymmetry": 0.0, "Vzz_axis": "along c (towards a neighbouring Ag)", "isotope": "201Hg", "quadrupole_coupling_size_MHz": 41.8, "highest_NQR_line_MHz": 20.9}, "Hg2": {"Vzz_1e21_V_per_m2": 2.42, "asymmetry": 0.0, "Vzz_axis": "along c (towards a neighbouring Ag)", "isotope": "201Hg", "quadrupole_coupling_size_MHz": 22.6, "highest_NQR_line_MHz": 11.3}, "I": {"Vzz_1e21_V_per_m2": -32.0, "asymmetry": 0.0, "isotope": "127I", "quadrupole_coupling_size_MHz": 533, "highest_NQR_line_MHz": 160}}}, "structure": {"cell": {"a": 4.897, "c": 19.727}, "sites": [["Ag", "3a", 0, 0, 0], ["Hg", "3a", 0, 0, 0.143], ["Hg", "3a", 0, 0, 0.8538], ["I", "3a", 0, 0, 0.6564]], "relaxed_in": "r²SCAN+rVV10", "starting_structure": "a calculated one from the Alexandria database"}, "ground_state": {"method": "r²SCAN+rVV10", "program": "dft", "energy_above_hull_meV_per_atom": 120, "magnetic_order": "none"}, "notes_on_the_results": {"notes": ["We haven't compared a gradient at Hg1 and Hg2 with measurement, so the known error doesn't cover it.", "The remaining notes are on the crystal's structure and ground state.", "Another structure of this formula, one from Alexandria in space group Cm, lies 52 meV per atom below the crystal."]}, "run_times": {"this_property": ["r²SCAN+rVV10 single point with electric field gradients (4 atoms, 320 k-points): 25 s on 4 vCPUs (Intel Xeon)."]}}